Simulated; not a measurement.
{"series": "Core levels after adsorption of compounds of Ta on bare Cu(111)", "what_changes": "the ligands", "about": "These values are gathered from the members' own records, and the series may have further members that aren't given here. A pair of members is compared in the methods that have both. The methods disagree on it if two put it in opposite orders, each by more than any stated margin, and it's otherwise too close to tell if one is within that margin. Signs are counted likewise. A percentage is null where the mean size is within the margin. Agreement between methods doesn't show that they're right.", "quantities": [{"quantity": "Ta 4f7/2 binding energy from the Fermi level, in eV", "methods_and_checks": ["Plane-wave PAW DFT in VASP 6.6.1, as the difference of total energies with and without a core hole, corrected on a surface for the hole's periodic images. Each functional takes the same structure, which r²SCAN+rVV10 in our DFT code relaxed, mostly from a learned potential's proposal. Each element's binding energies are tied to one measured line, so the functionals' agreement on their size shows little, and it's their changes between members that test them. The runs have a frozen core, and on our test molecules r²SCAN's 2p shifts of Al, Si, P and S were on average 6 to 7% larger than all-electron PySCF's, by up to 0.6 eV, and some metals' were off by as large a share or more. A small shift whose initial- and final-state parts nearly cancel can be off by a larger one. A member with unlike atoms of an element gives the sort that its note names. Unless the quantity names an element, that atom can be of another element from one member to the next, as the one that binds comes first. Outside metals each face has its own zero, its vacuum level, so a change of binding energy between faces includes that of their potentials, and spectra wouldn't show it as it stands. Members can differ in their site and coverage, and their own records have the known errors."], "members": [{"member": "TaF5", "note": "4f7/2 of Ta in TaF5, bonded to 5 F, and to Cu of the surface; its sort is unchecked against measurements", "r²SCAN": 26.85, "RPBE": 26.45, "PBEsol": 26.33}, {"member": "TaCl5", "note": "4f7/2 of Ta in TaCl5, bonded to 5 Cl, and to 2 Cu of the surface; its sort is unchecked against measurements", "r²SCAN": 24.69, "RPBE": 24.41, "PBEsol": 24.36}], "agreement": {"margin": 0.1, "all methods": {"on_each_member's_sign": {"agree": 2, "disagree": 0}, "on_each_pair's_order": {"agree": 1, "disagree": 0}}, "RPBE against r²SCAN": {"on_each_member's_sign": {"agree": 2, "disagree": 0}, "on_each_pair's_order": {"agree": 1, "disagree": 0}, "mean_difference": -0.34, "mean_absolute_difference_as_percent_of_the_mean_size": 1.3, "mean_absolute_difference_in_changes_between_members_as_percent_of_their_mean_size": 5.6}, "PBEsol against r²SCAN": {"on_each_member's_sign": {"agree": 2, "disagree": 0}, "on_each_pair's_order": {"agree": 1, "disagree": 0}, "mean_difference": -0.425, "mean_absolute_difference_as_percent_of_the_mean_size": 1.6, "mean_absolute_difference_in_changes_between_members_as_percent_of_their_mean_size": 8.8}}}, {"quantity": "shift of the named atom's line from the free molecule's, in eV", "methods_and_checks": ["Plane-wave PAW DFT in VASP 6.6.1, as the difference of total energies with and without a core hole, corrected on a surface for the hole's periodic images. Each functional takes the same structure, which r²SCAN+rVV10 in our DFT code relaxed, mostly from a learned potential's proposal. Each element's binding energies are tied to one measured line, so the functionals' agreement on their size shows little, and it's their changes between members that test them. The runs have a frozen core, and on our test molecules r²SCAN's 2p shifts of Al, Si, P and S were on average 6 to 7% larger than all-electron PySCF's, by up to 0.6 eV, and some metals' were off by as large a share or more. A small shift whose initial- and final-state parts nearly cancel can be off by a larger one. A member with unlike atoms of an element gives the sort that its note names. Unless the quantity names an element, that atom can be of another element from one member to the next, as the one that binds comes first. Outside metals each face has its own zero, its vacuum level, so a change of binding energy between faces includes that of their potentials, and spectra wouldn't show it as it stands. Members can differ in their site and coverage, and their own records have the known errors."], "members": [{"member": "TaF5", "note": "4f7/2 of Ta in TaF5, bonded to 5 F, and to Cu of the surface; counted from free TaF5's Ta bonded to 5 F; its sort is unchecked against measurements", "r²SCAN": -4.28, "RPBE": -4.27, "PBEsol": -4.08}, {"member": "TaCl5", "note": "4f7/2 of Ta in TaCl5, bonded to 5 Cl, and to 2 Cu of the surface; counted from free TaCl5's Ta bonded to 5 Cl; its sort is unchecked against measurements", "r²SCAN": -4.3, "RPBE": -4.28, "PBEsol": -3.97}], "agreement": {"margin": 0.1, "all methods": {"on_each_member's_sign": {"agree": 2, "disagree": 0}, "on_each_pair's_order": {"agree": 0, "disagree": 0, "too_close_to_tell": 1}}, "RPBE against r²SCAN": {"on_each_member's_sign": {"agree": 2, "disagree": 0}, "on_each_pair's_order": {"agree": 0, "disagree": 0, "too_close_to_tell": 1}, "mean_difference": 0.015, "mean_absolute_difference_as_percent_of_the_mean_size": 0.3, "mean_absolute_difference_in_changes_between_members_as_percent_of_their_mean_size": null}, "PBEsol against r²SCAN": {"on_each_member's_sign": {"agree": 2, "disagree": 0}, "on_each_pair's_order": {"agree": 0, "disagree": 0, "too_close_to_tell": 1}, "mean_difference": 0.265, "mean_absolute_difference_as_percent_of_the_mean_size": 6.2, "mean_absolute_difference_in_changes_between_members_as_percent_of_their_mean_size": null}}}, {"quantity": "shift from the substrate's own line, of a surface atom that the species has changed, in eV", "methods_and_checks": ["Plane-wave PAW DFT in VASP 6.6.1, as the difference of total energies with and without a core hole, corrected on a surface for the hole's periodic images. Each functional takes the same structure, which r²SCAN+rVV10 in our DFT code relaxed, mostly from a learned potential's proposal. Each element's binding energies are tied to one measured line, so the functionals' agreement on their size shows little, and it's their changes between members that test them. The runs have a frozen core, and on our test molecules r²SCAN's 2p shifts of Al, Si, P and S were on average 6 to 7% larger than all-electron PySCF's, by up to 0.6 eV, and some metals' were off by as large a share or more. A small shift whose initial- and final-state parts nearly cancel can be off by a larger one. A member with unlike atoms of an element gives the sort that its note names. Unless the quantity names an element, that atom can be of another element from one member to the next, as the one that binds comes first. Outside metals each face has its own zero, its vacuum level, so a change of binding energy between faces includes that of their potentials, and spectra wouldn't show it as it stands. Members can differ in their site and coverage, and their own records have the known errors."], "members": [{"member": "TaF5", "note": "2p3/2 of surface Cu bonded to 9 Cu, and to Ta of the species; its sort is unchecked against measurements", "r²SCAN": -0.02, "RPBE": -0.03, "PBEsol": -0.04}, {"member": "TaCl5", "note": "2p3/2 of surface Cu bonded to 9 Cu, and to Cl and Ta of the species; its sort is unchecked against measurements", "r²SCAN": -0.01, "RPBE": -0.03, "PBEsol": -0.02}], "agreement": {"margin": 0.1, "all methods": {"on_each_member's_sign": {"agree": 0, "disagree": 0, "too_close_to_tell": 2}, "on_each_pair's_order": {"agree": 0, "disagree": 0, "too_close_to_tell": 1}}, "RPBE against r²SCAN": {"on_each_member's_sign": {"agree": 0, "disagree": 0, "too_close_to_tell": 2}, "on_each_pair's_order": {"agree": 0, "disagree": 0, "too_close_to_tell": 1}, "mean_difference": -0.015, "mean_absolute_difference_as_percent_of_the_mean_size": null, "mean_absolute_difference_in_changes_between_members_as_percent_of_their_mean_size": null}, "PBEsol against r²SCAN": {"on_each_member's_sign": {"agree": 0, "disagree": 0, "too_close_to_tell": 2}, "on_each_pair's_order": {"agree": 0, "disagree": 0, "too_close_to_tell": 1}, "mean_difference": -0.015, "mean_absolute_difference_as_percent_of_the_mean_size": null, "mean_absolute_difference_in_changes_between_members_as_percent_of_their_mean_size": null}}}]}